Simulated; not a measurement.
{"formula": "BaSrMgCl6", "space_group": "P-31c", "property": "electric field gradients and quadrupole couplings", "method": {"name": "r²SCAN+rVV10", "program": "dft", "known_error": "In our tests on 74 crystals, 83 quadrupole couplings of various elements lay typically 10% from the measured ones, and within 25% four times in five, though small ones can be far off."}, "notes": ["The gradients are for atoms at rest. Vzz is the tensor's principal value of largest size. A coupling is the size of eQVzz/h, for the isotope's tabulated quadrupole moment Q (Stone, IAEA, INDC(NDS)-0833, 2021).", "The remaining notes are on the crystal's structure and ground state.", "The gap of a halide in r²SCAN+rVV10 is typically 25 to 35% too narrow, by our tests."], "caution": "Some of these results are doubtful; see the notes after them.", "structure": {"cell": {"a": 7.034, "c": 12.682}, "sites": [["Ba", "2b", 0, 0, 0], ["Sr", "2c", "1/3", "2/3", 0.25], ["Mg", "2d", "2/3", "1/3", 0.25], ["Cl", "12i", 0.0384, 0.3798, 0.6347]], "relaxed_in": "r²SCAN+rVV10", "starting_structure": "a calculated one from the Alexandria database"}, "values": {"sites": {"Ba": {"Vzz_1e21_V_per_m2": 0.89, "asymmetry": 0.0, "isotope": "137Ba", "quadrupole_coupling_size_MHz": 5.1, "highest_NQR_line_MHz": 2.55}, "Sr": {"Vzz_1e21_V_per_m2": 3.1, "asymmetry": 0.0, "isotope": "87Sr", "quadrupole_coupling_size_MHz": 22.9, "highest_NQR_line_MHz": 3.82}, "Mg": {"Vzz_1e21_V_per_m2": -0.055, "asymmetry": 0.0, "isotope": "25Mg", "quadrupole_coupling_size_MHz": 0.263, "highest_NQR_line_MHz": 0.079}, "Cl": {"Vzz_1e21_V_per_m2": 4.36, "asymmetry": 0.91, "Vzz_axis": "towards a neighbouring Mg", "isotope": "35Cl", "quadrupole_coupling_size_MHz": 8.61, "highest_NQR_line_MHz": 4.86}}}, "ground_state": {"method": "r²SCAN+rVV10", "program": "dft", "energy_above_hull_meV_per_atom": 82, "magnetic_order": "none"}, "notes_on_the_results": {"notes": ["By Löwdin's projections, Cl's p orbital along the axis of Vzz holds 1.84 electrons, and the two across it 1.88 each on average. These counts move charge from anions to cations, so they compare only between sites with like neighbours, and to about 0.03 electron. In our tests an imbalance of under 0.2 electron followed the gradient poorly.", "Where the asymmetry is near 1, Vzz's sign and axis say little."]}, "run_times": {"this_property": ["r²SCAN+rVV10 single point with electric field gradients (18 atoms, 75 k-points): 29 s on 4 vCPUs (Intel Xeon).", "r²SCAN+rVV10 single point (18 atoms, 75 k-points): 47 s on 4 vCPUs (Intel Xeon).", "Together these used 5.1 vCPU-minutes."]}}